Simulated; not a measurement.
{"formula": "In2AlN3", "space_group": "Cmc2_1", "property": "lattice thermal conductivity", "of": {"temperature_K": 600}, "method": {"name": "the phonons' Boltzmann equation with three-phonon, four-phonon and isotope scattering, and wave-like tunnelling between branches, on forces from r²SCAN", "program": "The DFT code, phono3py 4.13 and FourPhonon 1.3, with our own scripts for the force constants", "known_error": "In our test of r²SCAN near 300 K on 44 crystals that are bonded in three dimensions, it lay typically 13% above single crystals' measured values and 50% above polycrystals', and one in ten was off by a factor of 2."}, "notes": ["In and Al are ordered here on sites with like surroundings, over which a real sample may mix them at random. The conductivity is the ordered model's. Scattering by disorder is left out, so the disordered alloy's may be several times lower, above all where it mixes unlike masses.", "The conductivity is a mean over directions, for the perfect lattice as it is at 0 K, whether or not that survives to this temperature.", "The force constants were fitted to the forces in 118 randomly displaced supercells, with Born charges found by perturbation theory with r²SCAN.", "The strongest bonds set the cubic forces' share, which says little of a loosely held atom.", "The carriers' medians are weighted by the heat that each mode carries, and that of the free path needn't be the product of the other two. These medians follow whichever modes still carry the heat, so more scattering can raise them.", "Branches are counted from the lowest at each wavevector.", "The phonons' mesh has 810 wavevectors, and a listed mode's share of the heat is that of all its equivalent wavevectors together. The modes nearest Γ also stand for the longer waves that the mesh misses, so their shares, and those of the lowest frequencies, depend on the mesh.", "Tunnelling between branches is in the conductivity, and is left out of the shares of the heat and of the medians.", "The grains' walls are taken to scatter every phonon. The values by axis within one grain have the bulk crystal's tunnelling.", "Wavevectors q are in the reciprocal axes of the conventional cell.", "The remaining notes are on the crystal's structure and ground state.", "The gap in r²SCAN is typically 20 to 30% too narrow, by our tests."], "structure": {"cell": {"a": 10.206, "b": 5.874, "c": 5.442}, "sites": [["In", "8b", 0.1619, 0.1736, 0], ["Al", "4a", 0, 0.341, 0.4976], ["N", "4a", 0, 0.3681, 0.1487], ["N", "8b", 0.1512, 0.1817, 0.601]], "relaxed_in": "r²SCAN", "starting_structure": "a calculated one from the Alexandria database"}, "values": {"conductivity_W_per_m_K": 20, "conductivity_by_axis_W_per_m_K": {"a": 18, "b": 20, "c": 21}, "isotopically_pure_conductivity_W_per_m_K": 20, "conductivity_in_100_nm_grains_W_per_m_K": 8.4, "conductivity_by_axis_within_one_100_nm_grain_W_per_m_K": {"a": 6.7, "b": 8.3, "c": 10}, "frequency_below_which_heat_is_carried_in_100_nm_grains_cm-1": {"50%": 93, "90%": 169}, "percent_of_heat_by_the_lowest_three_branches_in_100_nm_grains": 64, "lattice_thermal_diffusivity_mm2_per_s": 7.1, "isochoric_heat_capacity_MJ_per_m3_K": 2.78, "heat_carriers": {"median_free_path_nm": 160, "median_speed_km_per_s": 3.3, "median_lifetime_ps": 45, "percent_of_heat_capacity_that_carries_half_the_heat": 0.51}, "frequency_below_which_heat_is_carried_cm-1": {"50%": 63, "90%": 123}, "percent_of_heat_by_frequency_cm-1": {"0 to 40": 21, "40 to 60": 27, "60 to 80": 16, "80 to 100": 15, "100 to 120": 10, "120 to 140": 4, "140 to 160": 2, "160 to 180": 1, "over 180": 4}, "percent_of_heat_by_branch": {"1": 25, "2": 25, "3": 32, "4": 4, "5": 3, "6": 3, "7 to 36": 8}, "modes_that_carry_the_most_heat": [{"branch": 3, "at": "q = (0, 1/9, 0)", "equivalent_wavevectors": 2, "frequency_cm-1": 42, "speed_km_per_s": 6.5, "lifetime_ps": 150, "percent_of_heat": 3.5}, {"branch": 3, "at": "q = (1/5, 1/9, 1/9)", "equivalent_wavevectors": 8, "frequency_cm-1": 72, "speed_km_per_s": 6.0, "lifetime_ps": 52, "percent_of_heat": 3.4}, {"branch": 3, "at": "q = (1/5, 1/9, 0)", "equivalent_wavevectors": 4, "frequency_cm-1": 60, "speed_km_per_s": 6.3, "lifetime_ps": 84, "percent_of_heat": 3.4}, {"branch": 3, "at": "q = (1/5, 0, 1/9)", "equivalent_wavevectors": 4, "frequency_cm-1": 59, "speed_km_per_s": 6.1, "lifetime_ps": 77, "percent_of_heat": 2.9}, {"branch": 3, "at": "q = (1/5, 0, 0)", "equivalent_wavevectors": 2, "frequency_cm-1": 44, "speed_km_per_s": 6.6, "lifetime_ps": 110, "percent_of_heat": 2.8}, {"branch": 3, "at": "q = (0, 1/9, 1/9)", "equivalent_wavevectors": 4, "frequency_cm-1": 58, "speed_km_per_s": 6.0, "lifetime_ps": 72, "percent_of_heat": 2.7}, {"branch": 3, "at": "q = (0, 0, 1/9)", "equivalent_wavevectors": 2, "frequency_cm-1": 47, "speed_km_per_s": 6.6, "lifetime_ps": 66, "percent_of_heat": 1.8}, {"branch": 2, "at": "q = (0, 1/9, 0)", "equivalent_wavevectors": 2, "frequency_cm-1": 22, "speed_km_per_s": 3.4, "lifetime_ps": 270, "percent_of_heat": 1.8}], "heat_capacity_weighted_anharmonic_linewidth_percent_of_frequency": 0.9, "cubic_forces_at_classical_thermal_displacements_percent_of_harmonic": 22, "four_phonon_percent_of_heat_carrying_phonons_scattering": 8, "tunnelling_percent_of_conductivity": 1}, "ground_state": {"method": "r²SCAN", "program": "dft", "energy_above_hull_meV_per_atom": 12, "magnetic_order": "none"}, "notes_on_the_results": {"notes": ["The conductivity would be 9% higher without four-phonon scattering, and unchanged in the relaxation-time approximation.", "Our own correction for the longest sound waves, which phono3py's mesh samples poorly, gives 15% of the conductivity.", "By the fitted force constants, the lowest optical mode at Γ is 105 cm⁻¹, moving the atoms mostly along a, with 90% of its kinetic energy on In; and the lowest mode of the waves that double the cell, at q = (0, 0, 1/2), is 77 cm⁻¹, with 89% of its kinetic energy on In.", "A separate calculation of its harmonic spectrum, by frozen waves, found no imaginary mode at its own wavevectors."]}, "run_times": {"this_property": ["Drawing of randomly displaced supercells: 2 s on 4 vCPUs (AMD EPYC).", "r²SCAN single point, 63 runs: from 8 s (36 atoms, 9 k-points) to 58 s (60 atoms, 12 k-points) on 4 vCPUs, summing to 18 min.", "r²SCAN single point, 59 runs: from 6 s (48 atoms, 12 k-points) to 29 s (60 atoms, 16 k-points) on 16 vCPUs, summing to 9.3 min.", "r²SCAN DFPT permittivity and Born charges with their ground state (12 atoms, 144 k-points, 576-point k-mesh for the density and further k-points of its own for the field's response): 1.9 min on 16 vCPUs (AMD EPYC).", "phono3py and FourPhonon, phonon Boltzmann transport with three-phonon scattering and randomly sampled four-phonon processes, after a fit of force constants to given forces (12 atoms, 810 three-phonon q-points): 4.3 min on 16 vCPUs (AMD EPYC).", "Together these used 5.4 vCPU-hours."]}}